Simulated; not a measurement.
{"formula": "YCrI6", "space_group": "C2", "property": "refractive index and optical absorption", "method": {"name": "r²SCAN+U+rVV10 by independent particles, moved to HSE06's gap, without excitons, local fields, phonons or spin–orbit coupling", "program": "dft", "known_error": "We have no test on magnets, and in our tests on 54 other crystals with direct gaps over 1.2 eV, it missed the refractive index measured below the gap by 3% on average."}, "notes": ["In a magnet one shift for all transitions is crude, and those within an ion's own shell, which colour many such crystals, are missing. Local fields would lower the index and the absorption most for light polarised perpendicular to its layers. In our tests on four layered semiconductors, that index less the one within the layers was 0.2 to 0.6 too high, so a large birefringence may be half the real one, and a small one many times too small or of the wrong sign. If p, d or f levels of I form a band edge, spin–orbit coupling mixes them, which can brighten a weak or forbidden transition, though not one that parity forbids.", "The onsets share the error of HSE06's gap. In our tests on 44 magnetic insulators of 3d metals, HSE06 missed the measured gap, mostly an edge of absorption, by 0.7 eV on average, and was usually too wide.", "Coordinates of k are in the reciprocal axes of the conventional cell.", "The remaining notes are on the crystal's structure and ground state.", "In our tests on five chlorides and bromides, the gap in r²SCAN with a U was up to 1.5 eV too narrow.", "With spin–orbit coupling a gap in r²SCAN+U+rVV10 is usually too narrow, so it needn't be nearer the real one than the gap without.", "r²SCAN+U+rVV10 can choose the wrong magnetic order, or give one to a crystal that really has none."], "caution": "Some of these results are doubtful; see the notes after them.", "values": {"refractive_index_at_long_wavelengths": 2.27, "electronic_permittivity": 5.15, "refractive_index_at_589_nm": 2.74, "refractive_index_at_589_nm_by_polarisation": {"perpendicular to the ab plane": 2.64, "along a": 2.78, "along b": 2.8}, "birefringence_at_long_wavelengths": 0.063, "birefringence_at_589_nm": 0.156, "abbe_number": null, "onset_of_direct_absorption_at_1_per_μm_eV": 2.13, "onset_above_band_gap_eV": 0.24, "onset_of_direct_absorption_at_10_per_μm_eV": 2.27, "direct_absorption_at_589_nm_per_μm": 0, "efficiency_of_an_ideal_solar_cell_0.5_μm_thick_by_direct_absorption_percent": 17.5}, "structure": {"cell": {"a": 7.235, "b": 12.521, "c": 7.213, "beta": 109.17}, "sites": [["Y", "2a", 0, 0, 0], ["Cr", "2a", 0, 0.3327, 0], ["I", "4c", 0.233, 0.1791, 0.246], ["I", "4c", 0.2303, 0.3317, 0.7613], ["I", "4c", 0.2322, 0.487, 0.2431]], "relaxed_in": "r²SCAN+U+rVV10 (U = 1 eV on Cr)", "starting_structure": "a calculated one from the Open Quantum Materials Database"}, "ground_state": {"method": "r²SCAN+U+rVV10", "program": "dft", "energy_above_hull_meV_per_atom": 28, "magnetic_order": "ferromagnetic", "kind_of_order_is_decided_in_this_method": false}, "notes_on_the_results": {"notes": ["Every transition is moved up by 0.68 eV, which makes the least direct gap 2.11 eV, as in HSE06. The band gap in HSE06 is 1.89 eV, and without phonons nothing is absorbed between the two.", "The transition across r²SCAN+U+rVV10's least direct gap, at the zone-boundary point k = (0, 1, 0), is weak: its Kane energy 2|p|²/m is 0.01 eV, as a mean over polarisations. The first transition at that point whose mean Kane energy is 1 eV or more lies 2.48 eV higher.", "The polarisations' onsets lie close together: their spread, from where one reaches 1 per μm to where all do, is 0.02 eV.", "Up to 9 eV, the mean ε₂, smoothed by 0.1 eV, has peaks of 2.9 at 2.4 eV, 6.7 at 4.8 eV and 4.6 at 7.1 eV.", "The mean index doesn't rise from 656 nm to 486, where it is 2.51 and 2.42, so it has no Abbe number.", "Sunlight (AM1.5G) offers 17.2 mA/cm² above the band gap of 1.89 eV, of which a film 500 nm thick on a mirror, with no reflection at its front, absorbs 12.0 by direct transitions. With only the radiative loss of a perfect absorber with that gap, a film's efficiency would be 17.5%.", "Spin–orbit coupling, which is left out, narrows the band gap by an estimated 0.24 eV, and may move the onsets by as much. The absorption at 589 nm could then be much stronger.", "The remaining notes are on the crystal's structure and ground state.", "The magnetic order is undecided, since the lowest states are too close to rank with confidence.", "The gap depends on the order: in r²SCAN+U+rVV10 and on the same k-points, another state, with opposed spins and no net moment, has a gap that is 0.19 eV wider."]}, "run_times": {"this_property": ["HSE06 single point with band energies (8 atoms, 3×3×3 k-mesh, bands at 7 k-points, spin-polarised): 90 s on 16 vCPUs (Intel Xeon).", "r²SCAN+U+rVV10 single point with independent-particle optics (8 atoms, 192 k-points, 128 bands, k·p interpolation between the k-points, spin-polarised): 2.8 min on 16 vCPUs (Intel Xeon).", "r²SCAN+U+rVV10 single point with independent-particle optics (8 atoms, 192 k-points, 1 k-point for the optics, 25 empty bands, spin-polarised): 2.2 min on 16 vCPUs (Intel Xeon).", "Together these used 1.7 vCPU-hours."]}}